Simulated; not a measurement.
{"material": "amorphous SiO₂/largely crystalline HfO₂ with an oxide layer of 75% Ga and 25% Be", "family": "dipole layers between amorphous silica and largely crystalline hafnia", "design": {"dopant": "Be", "codopant": "Ga", "share": 75}, "added_cations_1e14_per_cm2": {"Be": 1.81, "Ga": 5.44}, "method": "Learned potentials made this structure. NEP89 quenched the two films, and PET-MAD relaxed them, and then, with every mass set to 25 u, melted the middle of the stack at 5000 K, held it at 3200 K for 4.5 ps, cooled it to 1400 K in 9 ps and then to 100 K, and relaxed it. r²SCAN at 500 eV (PAW, Γ point, dipole correction) then relaxed it for up to 12 steps, towards 0.12 eV/Å. Atoms tagged 0 stayed where the potentials put them, and those tagged 2 moved as one body. The undoped stacks' and crystalline oxides' values were calculated beforehand in the DFT code, with the same PAW files. A threshold shift is the vacuum step of a blank, which is the same stack with a layer of HfO₂, less this stack's.", "check_against_measurements": "This method missed its check: for six elements, differences between mean shifts were 0.32 V off, where 0.25 was allowed and predicting no change gives 0.44. That supports a large change's direction, and not its size. The other quantities are unchecked. No measured shift was compared for Be. No measured shift was compared for Ga.", "limits": "There is no silicon channel, gate metal or fixed charge, and the layer was put at the interface by hand. The potentials have no explicit long-range electrostatics. PET-MAD's energies favour large dipoles more than r²SCAN's do, so it probably exaggerates differences between layers. The slab's free faces can set its gap. The melt's height is fixed by an assumed volume for each oxide, which the added thickness mostly repeats.", "note": "This is one small glass. Its step scatters from glass to glass by 0.6 to 1.2 V, depending on the layer, so only the mean of many is a prediction. A state's shares are as the DFT code divides it among the atoms, and another division would give other shares.", "zero_of_the_shifts": "The blank only adds HfO₂ to HfO₂, which should shift nothing, yet its vacuum step lies 0.26 ± 0.05 V from that of the stack with no layer, for an unknown cause. So the zero of these shifts is unsure by about that much, and those from the blank were mostly more negative than the measured ones.", "threshold_shift_of_all_cells_V": {"mean": 0.163, "standard_error": 0.08, "cells": 128, "mean_from_the_stack_with_no_layer": 0.428}, "r2SCAN": {"vacuum_step_hafnia_less_silica_eV": -0.099, "slab_gap_eV": 4.079, "highest_filled_state_shares": {"Si": 0.0, "O": 0.94, "Hf": 0.05, "Ga": 0.01, "Be": 0.0}, "lowest_empty_state_shares": {"Si": 0.09, "O": 0.59, "Hf": 0.12, "Ga": 0.19, "Be": 0.02}, "threshold_shift_V": -1.993, "largest_force_left_eV_per_angstrom": 0.106, "dopants": {"Be": {"effective_coordination_number": 3.4, "oxygen_bond_angstrom": 1.634, "share_of_its_oxygens_on_Si": 0.71, "share_of_its_oxygens_on_Hf": 0.43}, "Ga": {"effective_coordination_number": 4.19, "oxygen_bond_angstrom": 1.872, "share_of_its_oxygens_on_Si": 0.15, "share_of_its_oxygens_on_Hf": 0.8}}, "Si_O_Si_bridges": 42, "oxygens_on_one_Si": 12, "O_O_bonds": 0}, "structure_from_the_learned_potentials": {"cell_angstrom": [10.5, 10.5, 28.0], "elements": "Si O Si Si Si O O O O Si O O Si O O O O O Si O O Si O O Si Si O Si O Si O O O O Si O O Si O Si O O O Si Si O Si Si Si O Si O O O Si O O O O O O O O Si O O O O O Si O O O Hf Hf Hf Hf Hf Hf O Hf O Hf O O O O O Hf Hf O O O O Hf O O O Hf O O O O O Hf O O O O Hf Hf Hf Hf O O O O O O O O Hf O Hf O O O Hf O O O O Hf O O O O Hf O Hf O O Hf O O Ga Ga O O Be Ga O O O O Ga O O Be O Ga Ga O", "tags": "1111011000111011111000110010011000100100011110010011110001100100001101111212212111112121222112222111121212112122121122111121122111221122222212221111111111111111111", "positions_angstrom": [[9.27, 8.095, 11.648], [9.045, 9.68, 11.613], [5.652, 8.763, 10.969], [2.188, 7.152, 9.345], [8.864, 7.868, 6.218], [0.334, 1.076, 11.884], [1.308, 5.82, 9.669], [5.533, 2.681, 6.555], [7.373, 4.471, 5.916], [2.384, 2.802, 8.771], [1.78, 9.378, 13.143], [9.5, 4.423, 10.168], [7.88, 6.507, 13.907], [10.433, 10.126, 8.446], [4.694, 9.924, 10.273], [8.996, 1.161, 9.738], [9.294, 7.646, 10.078], [3.344, 1.723, 9.569], [7.929, 7.505, 9.247], [9.747, 3.645, 5.267], [7.304, 3.575, 8.36], [9.928, 2.061, 5.647], [5.052, 7.302, 11.307], [0.161, 7.617, 12.27], [4.35, 5.27, 8.675], [6.373, 3.944, 7.066], [2.221, 8.116, 10.656], [0.784, 9.171, 7.434], [3.167, 4.187, 8.556], [2.356, 5.133, 12.778], [3.798, 4.587, 12.316], [6.188, 0.344, 5.537], [8.029, 0.079, 7.382], [1.421, 7.861, 8.12], [0.631, 4.518, 10.362], [2.064, 2.247, 7.308], [4.922, 0.519, 7.889], [6.644, 2.045, 11.752], [10.311, 8.581, 6.297], [8.949, 4.845, 6.048], [3.718, 6.763, 8.755], [2.471, 6.739, 12.853], [8.153, 7.227, 12.428], [8.522, 4.677, 8.918], [4.687, 0.819, 9.473], [1.906, 10.106, 6.751], [2.13, 1.106, 6.174], [9.393, 0.746, 11.316], [5.07, 1.144, 6.389], [5.334, 5.141, 7.407], [5.959, 10.434, 13.58], [6.222, 9.429, 12.312], [5.905, 1.824, 10.151], [7.556, 5.912, 9.317], [7.746, 10.481, 5.776], [3.649, 1.097, 5.591], [9.071, 6.394, 5.543], [5.232, 4.744, 9.918], [8.141, 1.572, 12.001], [9.815, 1.931, 7.276], [0.899, 1.515, 5.176], [6.634, 3.661, 11.503], [9.45, 4.824, 7.605], [9.256, 0.728, 8.215], [8.181, 7.773, 7.703], [7.981, 8.925, 5.337], [8.022, 7.577, 15.088], [5.647, 1.395, 12.807], [8.751, 1.072, 5.059], [1.723, 8.053, 12.234], [6.802, 8.479, 9.835], [1.102, 3.142, 9.65], [2.417, 1.263, 14.066], [6.898, 9.149, 22.512], [8.838, 0.639, 15.52], [8.648, 6.565, 21.413], [5.145, 1.313, 21.41], [3.335, 5.121, 18.762], [5.146, 6.563, 21.414], [9.549, 3.582, 18.567], [6.918, 5.192, 18.772], [1.572, 4.11, 19.019], [0.899, 2.661, 17.862], [5.174, 6.052, 19.195], [1.645, 10.444, 22.881], [8.535, 2.694, 15.929], [10.401, 5.156, 20.933], [7.832, 5.62, 16.973], [10.397, 9.152, 22.512], [1.646, 6.563, 21.417], [10.393, 10.406, 20.928], [1.608, 1.223, 19.176], [1.737, 6.548, 19.3], [3.394, 10.401, 20.926], [10.397, 3.9, 22.514], [6.898, 2.426, 21.122], [1.644, 2.75, 22.938], [4.178, 3.45, 18.258], [1.924, 7.81, 17.419], [2.178, 4.509, 14.285], [8.578, 6.233, 19.341], [8.648, 8.001, 22.94], [10.05, 1.163, 17.312], [5.146, 10.442, 22.883], [6.96, 10.077, 18.775], [10.398, 7.682, 21.122], [4.739, 2.785, 15.432], [6.776, 3.301, 18.206], [8.644, 10.442, 22.887], [3.284, 10.293, 18.726], [8.648, 1.314, 21.412], [3.397, 9.15, 22.511], [10.242, 10.253, 18.801], [1.646, 8.003, 22.941], [5.167, 0.726, 19.176], [1.119, 7.292, 15.346], [6.898, 10.4, 20.927], [3.396, 7.676, 21.125], [3.697, 8.531, 18.079], [6.683, 8.471, 17.69], [1.413, 9.236, 18.801], [5.22, 2.157, 17.221], [10.396, 2.434, 21.119], [5.488, 5.488, 11.967], [1.973, 9.512, 16.11], [6.898, 7.676, 21.123], [8.644, 5.192, 22.884], [8.422, 7.72, 17.069], [8.54, 1.064, 19.353], [2.73, 5.913, 16.958], [5.147, 2.75, 22.937], [3.393, 5.149, 20.931], [10.448, 5.463, 18.764], [7.138, 0.855, 17.177], [6.894, 5.15, 20.929], [3.396, 2.427, 21.123], [5.144, 5.191, 22.886], [3.395, 3.898, 22.514], [8.648, 2.751, 22.94], [1.644, 1.315, 21.409], [9.542, 9.344, 16.346], [5.147, 8.001, 22.937], [6.897, 3.898, 22.512], [1.646, 5.193, 22.893], [10.379, 7.134, 17.636], [8.343, 2.322, 17.91], [3.005, 2.825, 14.874], [8.749, 9.016, 18.909], [10.392, 0.175, 14.315], [6.123, 3.478, 9.983], [8.858, 4.498, 15.825], [6.383, 5.89, 13.629], [3.806, 0.696, 16.96], [7.326, 0.124, 14.405], [4.731, 9.94, 14.448], [0.55, 9.047, 15.001], [0.09, 4.668, 16.608], [2.01, 2.842, 16.367], [1.084, 0.52, 13.19], [8.88, 5.253, 14.186], [3.238, 0.033, 15.248], [1.415, 5.509, 15.666], [1.109, 4.573, 11.9]]}, "structure_after_r2SCAN": {"cell_angstrom": [10.5, 10.5, 28.0], "elements": "Si O Si Si Si O O O O Si O O Si O O O O O Si O O Si O O Si Si O Si O Si O O O O Si O O Si O Si O O O Si Si O Si Si Si O Si O O O Si O O O O O O O O Si O O O O O Si O O O Hf Hf Hf Hf Hf Hf O Hf O Hf O O O O O Hf Hf O O O O Hf O O O Hf O O O O O Hf O O O O Hf Hf Hf Hf O O O O O O O O Hf O Hf O O O Hf O O O O Hf O O O O Hf O Hf O O Hf O O Ga Ga O O Be Ga O O O O Ga O O Be O Ga Ga O", "tags": "1111011000111011111000110010011000100100011110010011110001100100001101111212212111112121222112222111121212112122121122111121122111221122222212221111111111111111111", "positions_angstrom": [[9.196, 8.077, 11.613], [8.939, 9.656, 11.573], [5.555, 8.704, 10.922], [2.175, 7.136, 9.341], [8.864, 7.868, 6.218], [0.218, 1.079, 11.856], [1.285, 5.801, 9.623], [5.533, 2.681, 6.555], [7.373, 4.471, 5.916], [2.384, 2.802, 8.771], [1.65, 9.402, 13.087], [9.464, 4.408, 10.156], [7.772, 6.53, 13.846], [10.433, 10.126, 8.446], [4.616, 9.88, 10.223], [8.927, 1.156, 9.724], [9.246, 7.642, 10.045], [3.312, 1.703, 9.563], [7.878, 7.489, 9.23], [9.747, 3.645, 5.267], [7.304, 3.575, 8.36], [9.928, 2.061, 5.647], [4.954, 7.244, 11.252], [0.078, 7.592, 12.236], [4.35, 5.27, 8.675], [6.373, 3.944, 7.066], [2.174, 8.081, 10.661], [0.784, 9.171, 7.434], [3.167, 4.187, 8.556], [2.234, 5.153, 12.793], [3.666, 4.582, 12.323], [6.188, 0.344, 5.537], [8.029, 0.079, 7.382], [1.421, 7.861, 8.12], [0.593, 4.517, 10.334], [2.064, 2.247, 7.308], [4.922, 0.519, 7.889], [6.524, 1.989, 11.78], [10.311, 8.581, 6.297], [8.949, 4.845, 6.048], [3.718, 6.763, 8.755], [2.381, 6.754, 12.878], [8.056, 7.206, 12.354], [8.501, 4.671, 8.904], [4.647, 0.794, 9.466], [1.906, 10.106, 6.751], [2.13, 1.106, 6.174], [9.285, 0.724, 11.305], [5.07, 1.144, 6.389], [5.334, 5.141, 7.407], [5.726, 10.354, 13.531], [6.087, 9.365, 12.276], [5.854, 1.799, 10.146], [7.523, 5.898, 9.287], [7.746, 10.481, 5.776], [3.649, 1.097, 5.591], [9.071, 6.394, 5.543], [5.213, 4.732, 9.924], [8.021, 1.517, 12.009], [9.815, 1.931, 7.276], [0.899, 1.515, 5.176], [6.519, 3.611, 11.563], [9.45, 4.824, 7.605], [9.256, 0.728, 8.215], [8.181, 7.773, 7.703], [7.981, 8.925, 5.337], [7.924, 7.633, 14.991], [5.47, 1.328, 12.761], [8.751, 1.072, 5.059], [1.632, 8.057, 12.232], [6.723, 8.436, 9.802], [1.092, 3.144, 9.638], [2.181, 1.228, 13.985], [6.498, 9.133, 22.39], [8.573, 0.667, 15.432], [8.248, 6.549, 21.291], [4.746, 1.298, 21.288], [2.959, 5.077, 18.672], [4.746, 6.547, 21.292], [9.139, 3.601, 18.442], [6.528, 5.196, 18.65], [1.18, 4.094, 18.936], [0.523, 2.669, 17.756], [4.784, 6.032, 19.067], [1.245, 10.428, 22.759], [8.194, 2.695, 15.773], [10.001, 5.141, 20.812], [7.481, 5.627, 16.839], [9.997, 9.136, 22.391], [1.246, 6.548, 21.295], [9.994, 10.39, 20.806], [1.212, 1.208, 19.048], [1.366, 6.531, 19.183], [2.995, 10.385, 20.804], [9.997, 3.884, 22.392], [6.498, 2.411, 21.0], [1.244, 2.734, 22.816], [3.78, 3.401, 18.16], [1.595, 7.78, 17.356], [1.965, 4.516, 14.27], [8.176, 6.255, 19.199], [8.248, 7.985, 22.818], [9.663, 1.207, 17.217], [4.746, 10.426, 22.761], [6.564, 10.068, 18.663], [9.998, 7.666, 21.0], [4.436, 2.792, 15.35], [6.404, 3.317, 18.072], [8.245, 10.427, 22.765], [2.891, 10.3, 18.61], [8.248, 1.298, 21.29], [2.997, 9.134, 22.389], [9.853, 10.232, 18.666], [1.247, 7.988, 22.819], [4.779, 0.727, 19.064], [0.774, 7.284, 15.246], [6.499, 10.384, 20.805], [2.996, 7.66, 21.003], [3.338, 8.524, 18.038], [6.318, 8.466, 17.558], [1.026, 9.223, 18.687], [4.87, 2.135, 17.138], [9.996, 2.418, 20.998], [5.365, 5.452, 11.983], [1.671, 9.485, 16.036], [6.498, 7.66, 21.001], [8.244, 5.176, 22.762], [8.089, 7.717, 17.025], [8.153, 1.055, 19.23], [2.388, 5.888, 16.868], [4.747, 2.734, 22.815], [2.993, 5.133, 20.809], [10.061, 5.447, 18.676], [6.769, 0.862, 17.077], [6.494, 5.134, 20.807], [2.996, 2.411, 21.001], [4.745, 5.175, 22.765], [2.996, 3.882, 22.392], [8.248, 2.735, 22.818], [1.244, 1.3, 21.287], [9.264, 9.397, 16.39], [4.747, 7.985, 22.815], [6.497, 3.882, 22.39], [1.247, 5.177, 22.771], [10.026, 7.108, 17.536], [7.961, 2.312, 17.798], [2.701, 2.782, 14.828], [8.352, 9.006, 18.833], [10.124, 0.126, 14.235], [6.06, 3.453, 10.045], [8.551, 4.492, 15.758], [6.262, 5.928, 13.61], [3.513, 0.635, 16.825], [7.064, 0.051, 14.385], [4.457, 9.85, 14.325], [0.18, 9.027, 15.022], [-0.217, 4.629, 16.531], [1.643, 2.728, 16.263], [0.926, 0.473, 13.155], [8.749, 5.268, 14.131], [2.961, -0.054, 15.133], [1.071, 5.511, 15.58], [1.013, 4.606, 11.879]]}, "run_times": ["melt and quench of 2 cells with the learned potential PET-MAD, 64 runs (163 atoms): 2,956 to 6,486 s each on 4 vCPUs (AMD EPYC).", "r²SCAN relaxation, 128 runs (163 atoms): 114 to 1,093 s each on 16 vCPUs (AMD EPYC, Intel Xeon).", "HSE06 single point, 4 runs (163 atoms): 380 to 1,127 s each on 16 vCPUs (AMD EPYC, Intel Xeon)."]}